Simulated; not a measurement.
{"formula": "ZrVO2Cl2", "space_group": "Pmm2", "property": "refractive index and optical absorption", "method": {"name": "r²SCAN+U+rVV10 by independent particles, moved to HSE06's gap, without excitons, local fields, phonons or spin–orbit coupling", "program": "dft", "known_error": "We have no test on magnets, and in our tests on 54 other crystals with direct gaps over 1.2 eV, it missed the refractive index measured below the gap by 3% on average."}, "notes": ["In a magnet one shift for all transitions is crude, and those within an ion's own shell, which colour many such crystals, are missing. Its magnetic order, with its orbitals, has less symmetry than the given structure, and so adds to any difference between polarisations. Domains, or warmth, would average that part out. Local fields would lower the index and the absorption most for light polarised perpendicular to its layers. In our tests on four layered semiconductors, that index less the one within the layers was 0.2 to 0.6 too high, so a large birefringence may be half the real one, and a small one many times too small or of the wrong sign.", "HSE06 can hold up moments and open a false gap in a compound that is really a metal, as many with one d electron or a mixed valence are.", "The onsets share the error of HSE06's gap. In our tests on seven magnetic oxides of Ti or V, HSE06's gap was 0.9 to 2.2 eV wider than the measured one.", "The remaining notes are on the crystal's structure and ground state.", "In our tests on oxides, the gap in r²SCAN with a U missed measured ones by 0.5 eV on average, and was about as often too wide as too narrow.", "r²SCAN+U+rVV10 can choose the wrong magnetic order, or give one to a crystal that really has none."], "caution": "The crystal's structure or ground state is in some doubt; see the notes after the results.", "structure": {"cell": {"a": 3.48, "b": 4.12, "c": 7.612}, "sites": [["Zr", "1a", 0, 0, 0], ["V", "1d", 0.5, 0.5, 0.2204], ["O", "1b", 0, 0.5, 0.0353], ["O", "1c", 0.5, 0, 0.1488], ["Cl", "1b", 0, 0.5, 0.4382], ["Cl", "1c", 0.5, 0, 0.7518]], "relaxed_in": "r²SCAN+U+rVV10 (U = 1 eV on V)", "starting_structure": "a calculated one from the Open Quantum Materials Database"}, "values": {"refractive_index_at_long_wavelengths": 2.03, "electronic_permittivity": 4.13, "refractive_index_at_589_nm": 2.22, "refractive_index_at_589_nm_by_polarisation": {"along a": 2.23, "along b": 2.27, "along c": 2.16}, "birefringence_at_long_wavelengths": 0.115, "birefringence_at_589_nm": 0.108, "abbe_number": null, "onset_of_direct_absorption_at_1_per_μm_eV": 2.19, "onset_above_band_gap_eV": 0.06, "onset_of_direct_absorption_at_10_per_μm_eV": 2.59, "direct_absorption_at_589_nm_per_μm": 0, "efficiency_of_an_ideal_solar_cell_0.5_μm_thick_by_direct_absorption_percent": 18.0}, "ground_state": {"method": "r²SCAN+U+rVV10", "program": "dft", "energy_above_hull_meV_per_atom": 182, "magnetic_order": "antiferromagnetic"}, "notes_on_the_results": {"notes": ["Every transition is moved up by 0.83 eV, which makes the least direct gap 2.15 eV, as in HSE06. That is also its band gap, to within 0.02 eV.", "The transition across r²SCAN+U+rVV10's least direct gap is weak: its Kane energy 2|p|²/m is 0.01 eV, as a mean over polarisations (0.00 along a, 0.00 along b and 0.03 along c). No transition at that point up to 3.0 eV higher has a mean Kane energy of 1 eV.", "Some polarisation reaches 1 per μm at 2.15 eV, and at 2.39 eV all of them do, a spread of 0.24 eV. By axis, it is first reached at 2.39 eV along a, 2.19 eV along b and 2.15 eV along c. In between, the strongest absorption falls back to 1.8 per μm, at 2.22 eV.", "Up to 9 eV, the mean ε₂, smoothed by 0.1 eV, has peaks of 1.9 at 3.1 eV, 3.3 at 6.6 eV and 5.0 at 8.5 eV.", "The mean index rises by 0.2100 from 656 to 486 nm, for an Abbe number of 5.8, which doesn't count, since the crystal absorbs at or near those wavelengths.", "Sunlight (AM1.5G) offers 11.9 mA/cm² above the band gap of 2.13 eV, of which a film 500 nm thick on a mirror, with no reflection at its front, absorbs 10.7. With only the radiative loss of a perfect absorber with that gap, a film's efficiency would be 18.0%.", "The remaining notes are on the crystal's structure and ground state.", "In its magnetic order, a distortion shifts atoms by up to 0.01 Å, which is averaged out in the structure that is given."]}, "run_times": {"this_property": ["HSE06 single point with band energies (24 atoms, 3×3×3 k-mesh, bands at 6 k-points, spin-polarised): 1.9 min on 16 vCPUs (Intel Xeon).", "r²SCAN+U+rVV10 single point with independent-particle optics (24 atoms, 96 k-points, 48-point k-mesh for the optics, 228 bands, k·p interpolation between the k-points, spin-polarised): 3.0 min on 16 vCPUs (Intel Xeon).", "r²SCAN+U+rVV10 single point with independent-particle optics (24 atoms, 96 k-points, 1 k-point for the optics, 73 empty bands, spin-polarised): 1.9 min on 16 vCPUs (Intel Xeon).", "Together these used 1.8 vCPU-hours."]}}